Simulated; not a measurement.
{"material": "amorphous Ga₅₃Zn₃₃W₁₄ oxide", "nominal_atomic_percent": {"Ga": 20.83, "O": 60.71, "W": 5.5, "Zn": 12.97}, "how_its_cells_were_made": "The learned potential PET-MAD-S 1.6 cooled 6 melts of about 99 atoms (starting temperature 2900 to 3100 K) at 63 to 69 K/ps, with its pressure corrected to DFT's, to 45% of their starting temperature, and then to 300 K in a few ps. VASP, in r²SCAN+rVV10 without spin, then relaxed each glass's atoms and volume at 0 K. Springs kept the hot anions from pairing. So fast a quench leaves more disorder than a real glass has, and the composition may really crystallise or unmix.", "cell": "Number 1 of 6. One cell's values scatter about the glass's.", "atoms_in_the_cell": {"Ga": 20, "O": 58, "W": 5, "Zn": 13}, "structure": {"method": "A learned potential's quench, last relaxed in r²SCAN+rVV10 by our DFT code.", "cubic_cell_side_angstrom": 10.517, "positions_angstrom": {"Ga": [[5.34, 2.72, 0.54], [3.46, 1.29, 8.9], [10.17, 1.65, 8.36], [3.05, 9.44, 4.12], [0.66, 9.7, 9.95], [0.88, 7.61, 2.02], [7.84, 0.18, 3.18], [2.74, 4.55, 0.67], [8.28, 7.69, 3.04], [10.2, 2.7, 5.37], [9.86, 7.96, 7.54], [9.1, 5.43, 4.53], [6.44, 8.5, 1.13], [8.39, 3.09, 10.31], [10.4, 4.73, 1.78], [8.33, 0.07, 6.37], [8.21, 10.39, 10.42], [4.98, 1.58, 3.67], [3.5, 8.96, 0.57], [9.18, 4.67, 7.84]], "O": [[4.61, 1.7, 1.86], [7.76, 3.89, 8.76], [6.33, 6.75, 9.58], [0.03, 6.36, 0.91], [9.35, 6.42, 8.46], [7.04, 9.08, 2.78], [6.79, 1.61, 3.63], [9.62, 2.34, 3.68], [0.14, 7.74, 5.85], [1.03, 0.58, 8.8], [8.83, 9.4, 7.61], [3.17, 10.0, 2.24], [3.38, 0.15, 10.38], [3.09, 2.8, 7.91], [9.57, 1.49, 6.63], [2.84, 6.32, 1.61], [5.61, 8.43, 7.19], [0.97, 8.4, 8.44], [1.98, 7.88, 3.51], [9.43, 4.35, 6.02], [4.47, 8.15, 3.93], [3.7, 8.07, 9.35], [4.75, 7.87, 1.35], [4.62, 4.43, 0.19], [0.46, 5.77, 4.14], [7.63, 7.0, 1.29], [2.09, 5.18, 9.61], [8.49, 0.74, 1.55], [4.31, 5.82, 7.86], [9.91, 3.27, 0.72], [6.55, 9.69, 10.33], [1.67, 8.47, 0.49], [9.95, 8.48, 2.78], [2.75, 2.55, 0.27], [4.39, 3.26, 4.36], [8.17, 6.95, 4.65], [0.9, 0.55, 1.06], [1.5, 2.89, 5.5], [1.6, 4.15, 2.11], [3.06, 5.66, 4.29], [7.01, 3.45, 1.02], [8.77, 10.15, 4.66], [1.58, 5.54, 6.73], [5.39, 5.62, 2.7], [3.46, 0.19, 7.38], [2.31, 1.82, 3.1], [5.39, 5.98, 5.48], [7.25, 4.12, 4.64], [4.21, 0.36, 4.8], [8.87, 4.86, 2.77], [5.27, 2.06, 9.34], [5.72, 3.63, 6.99], [10.45, 3.46, 8.44], [1.63, 10.17, 5.18], [6.71, 0.81, 6.74], [8.57, 1.4, 9.39], [9.48, 9.07, 10.31], [2.81, 7.9, 5.98]], "W": [[5.64, 4.3, 5.33], [2.59, 1.17, 1.49], [1.62, 6.64, 5.37], [4.0, 6.69, 3.0], [5.07, 7.3, 8.45]], "Zn": [[1.75, 6.98, 9.53], [6.77, 2.22, 8.01], [2.22, 3.77, 3.92], [6.29, 5.49, 0.85], [10.51, 9.31, 4.49], [10.15, 1.72, 1.95], [5.17, 10.22, 6.53], [1.7, 4.07, 8.03], [2.06, 9.37, 7.1], [7.87, 3.16, 2.96], [4.47, 4.02, 8.61], [2.61, 1.36, 5.89], [9.04, 7.12, 10.37]]}}, "density": {"method": "The volume that VASP's r²SCAN+rVV10 gave after the learned potential's quench.", "known_error": "It was 4% from the measured density (root mean square) in 45 oxide glasses and dense films.", "g_per_cm3": 5.84}, "thermal_conductivity": {"method": "Calculated by the harmonic theory of Allen and Feldman, in r²SCAN+rVV10 without spin, by our plane-wave PAW DFT code. That relaxed the cell's atoms again at its volume, to 0.003 eV/Å, and found its force constants by perturbation theory, at 500 eV and Γ. They were interpolated to 4×4×4 wavevectors, with the long-ranged forces of the Born charges. A mode's diffusivity sums its couplings to the others by the heat flux, and we gave that sum's delta function a Gaussian's standard deviation of 1.1 meV, which is four spacings of the lower half of the modes. The modes have Bose–Einstein statistics, and the structure is frozen at every temperature. Anharmonicity, the long free paths of sound waves, any electrons' heat and a film's interfaces are left out.", "known_error": "It usually reads low, and it failed its check on films. For about 55 bulk oxide glasses at room temperature, it gave a median 0.8 of the measured value, and 0.65 to 1.1 for eight in ten. About a quarter of those were measured as diffusivities, which we multiplied by our own heat capacities. For 19 oxide and nitride films the median was 0.8 too, but that range was 0.5 to 1.6, and it predicted the changes between one laboratory's films no better than assuming none. In–Zn and In–Ga–Zn oxides read 0.45 to 0.75, and no oxide of Hf or Zr could be checked. Other temperatures are nearly unchecked, and the cold values can be much lower still, as Si₃N₄'s was at 100 K.", "at_300_k_w_per_m_k": 0.728, "along_x_y_and_z_at_300_k_w_per_m_k": [0.664, 0.801, 0.717], "by_temperature_w_per_m_k": {"100 K": 0.421, "150 K": 0.549, "200 K": 0.631, "250 K": 0.688, "300 K": 0.728, "400 K": 0.777, "500 K": 0.805, "600 K": 0.821}}, "dielectric_response": {"method": "Perturbation theory in r²SCAN+rVV10 by our DFT code, on a shifted 2×2×2 mesh, with the ions' part from the harmonic modes at Γ. One soft mode can dominate that part in a cell.", "known_error": "These weren't themselves checked against measurements. In 356 oxide cells both constants were a median 2% above those of a method in VASP, whose static constant erred by about 25% against measured oxides. That one was 1.6 to 1.8 times too high for five of nine films with much La or Zr, and only 0.4 to 0.6 of the four highest measured constants, those of Nb₂O₅, SrTa₂O₆, LaLuO₃ and a bismuth borate.", "electronic_dielectric_constant": 3.81, "static_dielectric_constant": 14.1, "mean_born_charges_e": {"Ga": 2.94, "O": -1.96, "W": 5.0, "Zn": 2.28}}, "run_times": ["r²SCAN+rVV10 relaxation, perturbation theory with a field and Allen–Feldman sums in our DFT code (96 atoms): 516 s on 16 vCPUs (AMD EPYC)."]}